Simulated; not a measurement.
{"formula": "SbSiSe3", "space_group": "R-3", "property": "electronic permittivity and Born charges", "method": {"name": "HSE06 perturbation theory, with the ions held, on the structure from r²SCAN+rVV10", "program": "dft", "known_error": "In our tests of HSE06 on 19 crystals without moments, the electronic permittivity was typically 2% from the measured one, and at worst 35% too low."}, "notes": ["Those differ slightly, which adds to the error of any difference between the runs, and can by itself fail a check.", "The structure's stability wasn't tested in HSE06.", "The values leave out spin–orbit coupling.", "The remaining notes are on the crystal's structure and ground state.", "Without spin–orbit coupling, a narrow gap in r²SCAN+rVV10 of a compound of Sb, Te, Hg or Tl can be too wide as well as too narrow."], "caution": "Some of these results are doubtful; see the notes after them.", "structure": {"cell": {"a": 6.701, "c": 20.375}, "sites": [["Sb", "6c", 0, 0, 0.1663], ["Si", "6c", 0, 0, 0.4439], ["Se", "18f", 0.0004, 0.3259, 0.5902]], "relaxed_in": "r²SCAN+rVV10", "starting_structure": "a guess, made by putting other elements into a known structure and scaling its cell"}, "values": {"electronic_permittivity": null, "refractive_index": null, "principal_refractive_indices": null, "birefringence": null, "reflectance_below_the_gap": null, "electronic_polarisability_Å3_per_formula_unit": null, "electronic_permittivity_tensor": null, "born_charges_e": null}, "ground_state": {"method": "r²SCAN+rVV10", "program": "dft", "energy_above_hull_meV_per_atom": 24, "magnetic_order": "none"}, "notes_on_the_results": {"notes": ["The numbers that follow are only as calculated, and are too unsure to count as results. The response to a field didn't converge with the k-points of our usual mesh, and no finer one was run.", "Electronic permittivity ε∞, with the ions held: 12.20 in the plane of a and b and 6.76 along c, with a mean of 10.39. Well below the gap and above the vibrations, the mean gives a refractive index of 3.223, and the birefringence is 0.894, with the lower index for a field along c.", "Born charges in e, as means over directions: Sb +5.02 (principal values +2.10, +6.48 and +6.48), Si +2.12 (principal values −0.11, +3.23 and +3.23), Se −2.38 (principal values −3.65, −3.06 and −0.42).", "Where the gap without exact exchange is narrow or closed, as it is here, HSE06's electronic permittivity can be far off."]}, "run_times": {"this_property": ["HSE06 single point (10 atoms, 50 k-points): 22 s on 16 vCPUs (AMD EPYC).", "HSE06 DFPT permittivity and Born charges with their ground state (10 atoms, 50 k-points): 11 min on 32 vCPUs (AMD EPYC).", "r²SCAN DFPT permittivity and Born charges with their ground state (10 atoms, 50 k-points): 72 s on 16 vCPUs (AMD EPYC).", "r²SCAN DFPT permittivity and Born charges with their ground state (10 atoms, 196 k-points, 8×8×8 k-mesh for the density and further k-points of its own for the field's response): 3.0 min on 16 vCPUs (AMD EPYC).", "Together these used 7.0 vCPU-hours."]}}